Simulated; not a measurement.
{"formula": "MgZnGa4", "space_group": "Pmmm", "property": "plasma frequency and Fermi velocity", "method": {"name": "r²SCAN", "program": "The DFT code and BoltzTraP2 26.3.1", "known_error": "In our tests on 28 metals, its plasma frequencies missed the measured ones by 13% in the median and were mostly too high, most of all in the magnets Fe and FeSn, at 1.7 and 2.6 times the measured."}, "notes": ["BoltzTraP2 interpolated the bands from 2178 irreducible k-points. The sums over the Fermi surface are at 300 K, without spin–orbit coupling. The plasma frequency is Drude's, unscreened. All electrons are taken to have one mean free path λ, which isn't calculated. Correlations that make electrons heavier are left out."], "structure": {"cell": {"a": 3.116, "b": 3.905, "c": 8.609}, "sites": [["Mg", "1a", 0, 0, 0], ["Zn", "1h", 0.5, 0.5, 0.5], ["Ga", "2q", 0, 0, 0.3412], ["Ga", "2t", 0.5, 0.5, 0.1853]], "relaxed_in": "r²SCAN", "starting_structure": "a calculated one from the Alexandria database"}, "values": {"plasma_frequency_eV": 9.72, "rms_fermi_velocity_1e5_m_per_s": 13.7, "resistivity_times_mean_free_path_1e-16_ohm_m2": 7.42, "lowest_plasma_frequency_eV": 9.26, "highest_plasma_frequency_eV": 10.31, "resistivity_times_mean_free_path_along_best_axis_1e-16_ohm_m2": 6.81, "resistivity_times_mean_free_path_along_worst_axis_1e-16_ohm_m2": 8.05}, "ground_state": {"method": "r²SCAN", "program": "dft", "energy_above_hull_meV_per_atom": 112, "magnetic_order": "none"}, "notes_on_the_results": {"notes": ["The plasma frequency is 10.31 eV along a, 9.57 along b and 9.26 along c, with a root mean square of 9.72. On their own k-mesh, these sums have 0.33 states per eV and atom at the Fermi level.", "The resistivity times λ is 6.81 × 10⁻¹⁶ Ω m² along a, 7.51 along b and 8.05 along c, with a harmonic mean of 7.42.", "The remaining notes are on the crystal's structure and ground state.", "The crystal's relaxation began in space group P2/m with 6 atoms in the primitive cell, and ended within 0.03 Å of the higher symmetry of space group Pmmm."]}, "run_times": {"this_property": ["r²SCAN single point with band energies (6 atoms, 432 k-points, bands at 138 k-points): 15 s on 4 vCPUs (AMD EPYC).", "r²SCAN single point with band energies, 6 runs (6 atoms, 432 k-points): from 8 s (bands at 320 k-points) to 19 s (bands at 2,178 k-points) on 16 vCPUs (AMD EPYC), summing to 66 s.", "BoltzTraP2, band interpolation and Boltzmann transport, 4 runs (6 atoms, 7 bands): from 14 s (138 irreducible k-points) to 45 s (2,178 irreducible k-points) on 4 vCPUs (Intel Xeon), summing to 91 s.", "Together these used 25 vCPU-minutes."]}}